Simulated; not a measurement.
{"material": "amorphous Sn₆₀In₂₀W₂₀ oxide", "nominal_atomic_percent": {"In": 6.45, "O": 67.74, "Sn": 19.35, "W": 6.45}, "how_its_cells_were_made": "The learned potential PET-MAD-S 1.6 cooled 6 melts of about 99 atoms (starting temperature 3300 to 3600 K) at 73 to 79 K/ps, with its pressure corrected to DFT's, to 45% of their starting temperature, and then to 300 K in a few ps. VASP, in r²SCAN+rVV10 without spin, then relaxed each glass's atoms and volume at 0 K. Springs kept the hot anions from pairing. So fast a quench leaves more disorder than a real glass has, and the composition may really crystallise or unmix.", "cell": "Number 3 of 6. One cell's values scatter about the glass's.", "atoms_in_the_cell": {"In": 6, "O": 65, "Sn": 19, "W": 6}, "structure": {"method": "A learned potential's quench, last relaxed in r²SCAN+rVV10 by our DFT code.", "cubic_cell_side_angstrom": 10.734, "positions_angstrom": {"In": [[9.68, 7.25, 9.04], [7.67, 7.93, 0.43], [9.88, 6.36, 5.24], [3.74, 1.34, 1.76], [7.17, 4.37, 10.06], [5.79, 9.94, 4.0]], "O": [[3.49, 10.71, 10.43], [8.73, 7.48, 3.94], [2.77, 4.52, 3.74], [5.55, 1.11, 5.05], [0.65, 2.56, 4.65], [5.39, 4.63, 0.3], [4.99, 10.35, 2.06], [10.11, 4.99, 3.42], [8.11, 1.37, 10.64], [5.4, 5.48, 8.23], [9.47, 4.31, 5.8], [4.3, 9.52, 5.39], [0.73, 7.97, 8.22], [3.27, 5.11, 6.57], [0.21, 5.5, 8.68], [1.76, 10.6, 6.04], [10.5, 0.75, 10.41], [7.61, 9.49, 1.96], [5.36, 5.42, 3.12], [8.08, 2.1, 5.15], [3.32, 2.54, 6.33], [7.26, 0.33, 7.95], [7.57, 3.89, 3.53], [5.6, 7.45, 0.62], [10.0, 1.95, 2.54], [1.04, 5.76, 5.81], [2.01, 2.1, 9.84], [8.79, 9.09, 9.73], [3.03, 8.45, 1.6], [1.68, 0.77, 1.52], [1.04, 3.47, 7.46], [5.75, 3.66, 5.53], [7.79, 6.27, 2.0], [4.32, 10.71, 7.72], [7.86, 4.32, 8.07], [3.12, 3.27, 1.29], [0.52, 4.13, 0.82], [10.27, 9.57, 1.99], [10.08, 3.17, 9.51], [4.01, 7.98, 9.31], [8.98, 6.92, 7.09], [6.21, 8.01, 7.12], [3.32, 5.91, 1.22], [5.48, 2.72, 8.54], [5.0, 2.93, 2.91], [9.46, 1.6, 7.54], [9.84, 9.92, 7.3], [0.22, 8.34, 5.49], [6.14, 9.96, 10.27], [7.11, 5.93, 5.33], [2.92, 1.17, 3.85], [6.02, 7.9, 3.59], [7.65, 9.82, 4.98], [2.77, 5.32, 9.25], [8.56, 4.06, 0.88], [7.03, 1.23, 2.97], [2.62, 8.05, 6.84], [1.42, 10.45, 8.53], [10.01, 0.11, 4.54], [5.44, 1.67, 0.28], [1.56, 9.54, 3.5], [7.57, 6.5, 9.51], [1.19, 9.29, 0.11], [0.74, 7.01, 2.32], [9.71, 7.07, 0.37]], "Sn": [[4.5, 6.13, 10.12], [5.53, 0.84, 9.09], [1.85, 6.29, 7.6], [7.14, 6.29, 7.45], [4.67, 3.86, 7.2], [9.48, 3.22, 4.1], [1.26, 3.96, 9.63], [6.78, 0.46, 1.17], [9.71, 3.61, 7.61], [1.88, 3.89, 5.59], [4.44, 8.71, 7.3], [9.92, 5.57, 1.57], [0.94, 0.81, 3.47], [3.62, 0.67, 5.71], [9.78, 2.48, 0.63], [4.46, 9.06, 0.38], [8.51, 0.45, 6.16], [8.98, 0.2, 9.11], [9.0, 9.39, 3.49]], "W": [[6.34, 2.65, 4.13], [1.23, 8.67, 1.94], [6.85, 6.37, 3.58], [3.81, 4.58, 2.28], [1.63, 0.3, 10.18], [0.81, 9.27, 6.84]]}}, "density": {"method": "The volume that VASP's r²SCAN+rVV10 gave after the learned potential's quench.", "known_error": "It was 4% from the measured density (root mean square) in 45 oxide glasses and dense films.", "g_per_cm3": 6.83}, "thermal_conductivity": {"method": "Calculated by the harmonic theory of Allen and Feldman, in r²SCAN+rVV10 without spin, by our plane-wave PAW DFT code. That relaxed the cell's atoms again at its volume, to 0.003 eV/Å, and found its force constants by perturbation theory, at 500 eV and Γ. They were interpolated to 4×4×4 wavevectors, with the long-ranged forces of the Born charges. A mode's diffusivity sums its couplings to the others by the heat flux, and we gave that sum's delta function a Gaussian's standard deviation of 1.1 meV, which is four spacings of the lower half of the modes. The modes have Bose–Einstein statistics, and the structure is frozen at every temperature. Anharmonicity, the long free paths of sound waves, any electrons' heat and a film's interfaces are left out.", "known_error": "It usually reads low, and it failed its check on films. For about 55 bulk oxide glasses at room temperature, it gave a median 0.8 of the measured value, and 0.65 to 1.1 for eight in ten. About a quarter of those were measured as diffusivities, which we multiplied by our own heat capacities. For 19 oxide and nitride films the median was 0.8 too, but that range was 0.5 to 1.6, and it predicted the changes between one laboratory's films no better than assuming none. In–Zn and In–Ga–Zn oxides read 0.45 to 0.75, and no oxide of Hf or Zr could be checked. Other temperatures are nearly unchecked, and the cold values can be much lower still, as Si₃N₄'s was at 100 K.", "at_300_k_w_per_m_k": 0.729, "along_x_y_and_z_at_300_k_w_per_m_k": [0.73, 0.727, 0.729], "by_temperature_w_per_m_k": {"100 K": 0.392, "150 K": 0.524, "200 K": 0.616, "250 K": 0.682, "300 K": 0.729, "400 K": 0.787, "500 K": 0.82, "600 K": 0.84}}, "dielectric_response": {"method": "Perturbation theory in r²SCAN+rVV10 by our DFT code, on a shifted 2×2×2 mesh, with the ions' part from the harmonic modes at Γ. One soft mode can dominate that part in a cell.", "known_error": "These weren't themselves checked against measurements. In 356 oxide cells both constants were a median 2% above those of a method in VASP, whose static constant erred by about 25% against measured oxides. That one was 1.6 to 1.8 times too high for five of nine films with much La or Zr, and only 0.4 to 0.6 of the four highest measured constants, those of Nb₂O₅, SrTa₂O₆, LaLuO₃ and a bismuth borate.", "electronic_dielectric_constant": 4.37, "static_dielectric_constant": 16.7, "mean_born_charges_e": {"In": 3.52, "O": -2.16, "Sn": 4.28, "W": 6.35}}, "run_times": ["r²SCAN+rVV10 relaxation, perturbation theory with a field and Allen–Feldman sums in our DFT code (96 atoms): 583 s on 16 vCPUs (AMD EPYC)."]}